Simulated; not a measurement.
{"series": "Hdmap* (Hdmap is 1-dimethylamino-2-propanol, C5H13NO), on the clean faces of conductors", "what_changes": "the face", "about": "These values are gathered from the members' own records, and the series may have further members that aren't given here. A pair of members is compared in the methods that have both. The methods disagree on it if two put it in opposite orders, each by more than any stated margin, and it's otherwise too close to tell if one is within that margin. Signs are counted likewise. A percentage is null where the mean size is within the margin. Agreement between methods doesn't show that they're right.", "quantities": [{"quantity": "the energy of Hdmap(g) → Hdmap*, in eV", "methods_and_checks": ["Plane-wave PAW DFT. rev-vdW-DF2 made the structures and vibrations, from starts that learned potentials proposed, and r²SCAN+rVV10, optB88-vdW and RPBE are single points on those structures. optB88-vdW is close kin to rev-vdW-DF2, so their agreement shows little, and RPBE has no dispersion, so it binds large fragments too weakly. A star marks what is adsorbed. Each fragment is alone in its cell on a clean face, where a film that grows is crowded and rough. Energies are electronic, with no zero-point energy unless they say so. Against 9 binding energies of H, O and small molecules on Ru, Rh and Ir, derived from measurements, the mean absolute error was 0.33 eV (29% of the mean size) in rev-vdW-DF2, 0.49 (43%) in r²SCAN+rVV10, 0.33 (29%) in optB88-vdW and 0.29 (25%) in RPBE. In rev-vdW-DF2, all of them were too strong. RPBE's error is mostly that of NH₃ and two alkanes, which it binds too weakly or not at all. In rev-vdW-DF2, 7 differences between them of over 0.2 eV (0.61 on average) were 25% off, and 100% had the right sign. So rev-vdW-DF2 missed our pass mark (0.2 eV and 25%, with differences under 50% off and 85% right in sign). Trends between faces are barely tested. No measured case had a halogen, a precursor or a large ligand, or was on Mo or a compound."], "members": [{"member": "Cu(111)", "rev-vdW-DF2": -0.78, "r²SCAN+rVV10": -1.07, "optB88-vdW": -0.94, "RPBE": 0.55}, {"member": "Ni(111)", "rev-vdW-DF2": -1.1, "r²SCAN+rVV10": -1.34, "optB88-vdW": -1.25, "RPBE": 0.4}, {"member": "NiAl(100)", "rev-vdW-DF2": -1.62, "r²SCAN+rVV10": -1.8, "optB88-vdW": -1.7, "RPBE": -0.33}, {"member": "NiAl(110)", "rev-vdW-DF2": -1.1, "r²SCAN+rVV10": -1.21, "optB88-vdW": -1.22, "RPBE": -0.12}, {"member": "NiSi(010)", "rev-vdW-DF2": -1.35, "r²SCAN+rVV10": -1.66, "optB88-vdW": -1.41, "RPBE": 0.1}, {"member": "NiSi(111)", "rev-vdW-DF2": -1.32, "r²SCAN+rVV10": -1.52, "optB88-vdW": -1.4, "RPBE": -0.03}, {"member": "NiSi₂(111)", "rev-vdW-DF2": -1.06, "r²SCAN+rVV10": -1.23, "optB88-vdW": -1.14, "RPBE": 0.08}, {"member": "Ni₂Al₃(10-11)", "rev-vdW-DF2": -1.35, "r²SCAN+rVV10": -1.48, "optB88-vdW": -1.41, "RPBE": -0.14}, {"member": "δ-Ni₂Si(100)", "rev-vdW-DF2": -1.79, "r²SCAN+rVV10": -2.11, "optB88-vdW": -1.87, "RPBE": -0.41}, {"member": "η₂-CuAl(001)", "rev-vdW-DF2": -1.5, "r²SCAN+rVV10": -1.68, "optB88-vdW": -1.6, "RPBE": -0.24}, {"member": "θ-CuAl₂(001)", "rev-vdW-DF2": -1.26, "r²SCAN+rVV10": -1.4, "optB88-vdW": -1.34, "RPBE": -0.09}, {"member": "θ-CuAl₂(101)", "rev-vdW-DF2": -1.43, "r²SCAN+rVV10": -1.63, "optB88-vdW": -1.52, "RPBE": -0.16}], "agreement": {"margin": 0.05, "all methods but RPBE": {"on_each_member's_sign": {"agree": 12, "disagree": 0}, "on_each_pair's_order": {"agree": 57, "disagree": 0, "too_close_to_tell": 9}}, "all methods": {"on_each_member's_sign": {"agree": 7, "disagree": 4, "too_close_to_tell": 1}, "on_each_pair's_order": {"agree": 47, "disagree": 8, "too_close_to_tell": 11}}, "r²SCAN+rVV10 against rev-vdW-DF2": {"on_each_member's_sign": {"agree": 12, "disagree": 0}, "on_each_pair's_order": {"agree": 57, "disagree": 0, "too_close_to_tell": 9}, "mean_difference": -0.206, "mean_absolute_difference_as_percent_of_the_mean_size": 15.8, "mean_absolute_difference_in_changes_between_members_as_percent_of_their_mean_size": 25.9}, "optB88-vdW against rev-vdW-DF2": {"on_each_member's_sign": {"agree": 12, "disagree": 0}, "on_each_pair's_order": {"agree": 60, "disagree": 0, "too_close_to_tell": 6}, "mean_difference": -0.095, "mean_absolute_difference_as_percent_of_the_mean_size": 7.3, "mean_absolute_difference_in_changes_between_members_as_percent_of_their_mean_size": 11.1}, "RPBE against rev-vdW-DF2": {"on_each_member's_sign": {"agree": 7, "disagree": 4, "too_close_to_tell": 1}, "on_each_pair's_order": {"agree": 50, "disagree": 4, "too_close_to_tell": 12}, "mean_difference": 1.27, "mean_absolute_difference_as_percent_of_the_mean_size": 97.5, "mean_absolute_difference_in_changes_between_members_as_percent_of_their_mean_size": 51.1}}}]}